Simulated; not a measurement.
{"formula": "MgZn3Se4", "space_group": "I-42m", "property": "self-trapping of a carrier as a small polaron", "of": {"carrier": "hole"}, "method": {"name": "r²SCAN supercell at one k-point, searched from several distortions in PBEsol, with the carrier's self-interaction avoided by taking its energy from an orbital of the distorted, neutral cell and its forces from a run with a twentieth of it, and corrected for the cell's size", "program": "VASP 6.6.1, with our DFT code for the permittivities, and pydefect 0.10.1 for the correction", "known_error": "In 34 cases in oxides and halides, of which only three were free holes, it agreed with measurement on whether a carrier traps itself."}, "notes": ["The remaining notes are on the crystal's structure and ground state.", "The gap in r²SCAN is typically 20 to 30% too narrow, by our tests."], "caution": "Some of these results are doubtful; see the notes after them.", "values": {"trapping_energy_eV": 0.0}, "structure": {"cell": {"a": 5.739, "c": 11.464}, "sites": [["Mg", "2a", 0, 0, 0], ["Zn", "2b", 0, 0, 0.5], ["Zn", "4d", 0, 0.5, 0.25], ["Se", "8i", 0.2422, 0.2422, 0.3718]], "relaxed_in": "r²SCAN", "starting_structure": "a calculated one from the Alexandria database"}, "ground_state": {"method": "r²SCAN", "program": "our DFT code", "energy_above_hull_meV_per_atom": 11, "magnetic_order": "none"}, "notes_on_the_results": {"notes": ["The supercell has 48 atoms, and its images lie 10.7 Å apart. In that cell, at one mean-value k-point, away from Γ, VASP relaxed three starting distortions with PBEsol, in which none bound the hole, and then the likeliest that hadn't stayed localised with r²SCAN. In r²SCAN, at that k-point, the undistorted cell's highest filled orbital is 81% on Se and 18% on Zn, counting only what lies within spheres about the atoms.", "No self-trapped hole was found. Held on a pair of Se that were 3.92 Å apart, it costs 0.5 eV more than a free one in PBEsol. From the likeliest other starting structure it spread too far to count as localised in both functionals, even when the forces that it exerts on the atoms were artificially increased. So the trapping energy is given as 0. A large polaron, wider than the cell, isn't ruled out.", "A starting distortion around a single atom was calculated for Se, and for no other element. The valence-band top is mixed with Zn's 3d levels, which r²SCAN puts too high. That favours a free hole, so a hole that would trap itself may have been missed."]}, "run_times": {"this_property": ["Our DFT code, r²SCAN single point (8 atoms, 75 k-points): 8 s on 4 vCPUs (Intel Xeon 6975P-C).", "Our DFT code, r²SCAN DFPT Γ-point phonons, permittivity and Born charges with their ground state (8 atoms, 75 k-points, further k-points of its own for the field's response): 2.3 min on 4 vCPUs (Intel Xeon Platinum 8488C).", "pydefect, finite-size charge corrections: 3 s on 4 vCPUs (AMD EPYC)."]}}